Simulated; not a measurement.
{"formula": "C12H17NO4", "space_group": "P-1", "property": "orbital make-up of the electronic states", "method": {"name": "r²SCAN+rVV10, with Löwdin's projections of the states", "program": "our DFT code", "known_error": "In our tests on 61 crystals, our DFT code and VASP agreed within 0.05 eV on a centre and 1 point on a share nine times in ten, but another choice of orbitals often changes a share by 10 to 60% of itself, and typically moves a centre by 0.1 eV, or by 0.3 for an early metal's d and 0.7 for a metal's p."}, "notes": ["Our DFT code projects the states on free atoms' orbitals, made orthogonal by Löwdin's method, and our own script averages over energy, so counts and shares are approximate.", "A shell's centre is the mean energy of the middle 80% of its filled states, over all its element's atoms, and its marks are the means around their 10% and 90% points. Its count includes its share of the bonds, so a formally empty shell has one too.", "What a shell has below the lowest energy that is counted, as in the 2s bands of N, O and F, is left out, so its count can be short.", "Energies are from the valence-band top, and states are counted down to −12 eV. A shell may have gaps between its marks, so its centre is a mean and needn't be a level. Weight in a distant band can pull a mark far out, and the centre too.", "The shares of the highest filled and the lowest empty state are means over any states that are degenerate with them. Those within 0.3 eV can differ, since a flatter band nearby can outweigh that state.", "The rest of the states lies in shells that aren't named, such as most elements' outer s, or in no orbital, as between the atoms.", "The remaining notes are on the crystal's structure and ground state.", "In a crystal of molecules, the gap in r²SCAN+rVV10 was typically 35 to 45% narrower than by G₀W₀ in our tests."], "values": {"filled_shells": {"C 2p": {"electrons_per_atom": 2.9, "centre_eV": -4.54, "lower_mark_eV": -9.0, "upper_mark_eV": -1.4}, "H 1s": {"electrons_per_atom": 0.7, "centre_eV": -4.9, "lower_mark_eV": -9.5, "upper_mark_eV": -1.8}, "O 2p": {"electrons_per_atom": 4.5, "centre_eV": -3.64, "lower_mark_eV": -8.2, "upper_mark_eV": -0.6}, "N 2p": {"electrons_per_atom": 1.9, "centre_eV": -7.82, "lower_mark_eV": -8.9, "upper_mark_eV": -6.1}}, "shares_within_0.3_eV_of_the_valence_band_top_percent": {"C 2p": 52, "O 2p": 41, "H 1s": 5, "N 2p": 1, "the rest": 1}, "shares_within_0.3_eV_of_the_conduction_band_bottom_percent": {"O 2p": 44, "N 2p": 28, "C 2p": 25, "H 1s": 1, "the rest": 3}, "shares_of_the_highest_filled_state_percent": {"C 2p": 52, "O 2p": 40, "H 1s": 5, "N 2p": 1, "the rest": 1}, "shares_of_the_lowest_empty_state_percent": {"O 2p": 43, "N 2p": 27, "C 2p": 26, "H 1s": 1, "the rest": 3}}, "structure": {"cell": {"a": 5.345, "b": 9.916, "c": 11.035, "alpha": 94.27, "beta": 104.73, "gamma": 98.3}, "sites": [["C", "2i", 0.0993, 0.2761, 0.4012], ["C", "2i", 0.0937, -0.0004, 0.6967], ["C", "2i", 0.1067, 0.0765, 0.2636], ["C", "2i", 0.1003, 0.8014, 0.5601], ["C", "2i", 0.1187, 0.8853, 0.1223], ["C", "2i", 0.2035, 0.2142, 0.3141], ["C", "2i", 0.1896, 0.6987, 0.9772], ["C", "2i", 0.1951, 0.9383, 0.6076], ["C", "2i", 0.2645, 0.5045, 0.8361], ["C", "2i", 0.279, 0.8478, 0.0346], ["C", "2i", 0.3391, 0.6566, 0.8843], ["C", "2i", 0.4109, 0.4602, 0.7435], ["H", "2i", -0.0209, 0.6812, 0.929], ["H", "2i", 0.0889, 0.124, 0.9288], ["H", "2i", 0.0533, 0.4785, 0.7907], ["H", "2i", 0.1694, 0.3824, 0.4399], ["H", "2i", 0.1677, 0.1064, 0.7323], ["H", "2i", 0.1352, 0.8189, 0.1979], ["H", "2i", 0.2142, 0.6323, 0.053], ["H", "2i", 0.2634, 0.9156, 0.9602], ["H", "2i", 0.3051, 0.444, 0.9159], ["H", "2i", 0.3025, 0.7187, 0.8055], ["H", "2i", 0.3601, 0.2701, 0.2826], ["H", "2i", 0.3489, 0.9956, 0.5755], ["H", "2i", 0.3506, 0.5072, 0.6558], ["H", "2i", 0.3767, 0.5051, 0.2166], ["H", "2i", 0.4648, 0.2847, 0.6678], ["H", "2i", 0.4855, 0.8628, 0.0878], ["H", "2i", 0.4495, 0.3183, 0.0697], ["O", "2i", 0.1741, 0.6135, 0.4476], ["O", "2i", 0.2158, 0.0258, 0.1772], ["O", "2i", 0.3544, 0.3147, 0.7187], ["O", "2i", 0.3502, 0.8151, 0.4189], ["N", "2i", 0.2127, 0.739, 0.4702]], "relaxed_in": "r²SCAN+rVV10", "starting_structure": "a measured one from the Crystallography Open Database"}, "ground_state": {"method": "r²SCAN+rVV10", "program": "our DFT code", "energy_above_hull_meV_per_atom": 251, "magnetic_order": "none"}, "notes_on_the_results": {"notes": ["The remaining notes are on the crystal's structure and ground state.", "Its volume ends 7% smaller than in the measured structure from which it began. The calculation leaves out thermal and zero-point expansion."]}, "run_times": {"this_property": ["Our DFT code, r²SCAN+rVV10 single point with density of states (68 atoms, 45 k-points, 396-point k-mesh for the density of states): 2.3 min on 16 vCPUs (AMD EPYC)."]}}